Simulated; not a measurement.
{"formula": "NbV2B", "space_group": "Cmcm", "property": "electric field gradients and quadrupole couplings", "method": {"name": "r²SCAN", "program": "dft", "known_error": "In our tests on 74 crystals, 83 quadrupole couplings of various elements lay typically 10% from the measured ones, and within 25% four times in five, though small ones can be far off."}, "notes": ["The gradients are for atoms at rest. Vzz is the tensor's principal value of largest size. A coupling is the size of eQVzz/h, for the isotope's tabulated quadrupole moment Q (Stone, IAEA, INDC(NDS)-0833, 2021)."], "caution": "Some of these results are doubtful; see the notes after them.", "values": {"sites": {"Nb": {"Vzz_1e21_V_per_m2": 6.47, "asymmetry": 0.15, "isotope": "93Nb", "quadrupole_coupling_size_MHz": 50.1, "highest_NQR_line_MHz": 8.33}, "V": {"Vzz_1e21_V_per_m2": -2.67, "asymmetry": 0.59, "isotope": "51V", "quadrupole_coupling_size_MHz": 3.36, "highest_NQR_line_MHz": 0.693}, "B": {"Vzz_1e21_V_per_m2": 0.24, "asymmetry": 0.76, "Vzz_axis": "along b", "isotope": "11B", "quadrupole_coupling_size_MHz": 0.239, "highest_NQR_line_MHz": 0.131}}}, "structure": {"cell": {"a": 3.183, "b": 8.94, "c": 7.033}, "sites": [["Nb", "4c", 0, 0.048, 0.25], ["V", "8f", 0, 0.3475, 0.0548], ["B", "4c", 0, 0.7613, 0.25]], "relaxed_in": "r²SCAN", "starting_structure": "a calculated one from the Alexandria database"}, "ground_state": {"method": "r²SCAN", "program": "dft", "energy_above_hull_meV_per_atom": 63, "magnetic_order": "none"}, "notes_on_the_results": {"notes": ["By Löwdin's projections, B's p orbital along the axis of Vzz holds 0.97 electrons, and the two across it 0.96 each on average. These counts move charge from anions to cations, so they compare only between sites with like neighbours, and to about 0.03 electron. In our tests an imbalance of under 0.2 electron followed the gradient poorly.", "At Nb and V, a coarser mesh of k-points may change the gradient by up to a quarter, or by 0.04 × 10²¹ V/m² where it is small."]}, "run_times": {"this_property": ["r²SCAN single point with electric field gradients, 2 runs (8 atoms): 9 s (1,764 k-points) and 17 s (3,888 k-points) on 16 vCPUs (AMD EPYC).", "r²SCAN single point (8 atoms, 864 k-points): 25 s on 4 vCPUs (AMD EPYC).", "Together these used 8.6 vCPU-minutes."]}}